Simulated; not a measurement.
{"formula": "Sc6AsSe5", "space_group": "C2/m", "property": "Bader charges", "method": {"name": "r²SCAN, with Bader's analysis of the density", "program": "our DFT code", "known_error": "In our tests on over 100 crystals, our DFT code's and VASP's mean charges of an element differed by 0.01 e in the median, and by about 0.3 e at most, in perchlorates, where our DFT code's match a calculation with all the electrons."}, "notes": ["A Bader charge is not an oxidation state: in a salt it's usually smaller, and in an alloy it also counts how the atoms share the space.", "Our own script averages the atoms' charges, and gives any maximum of the density on a bond between two like atoms of a non-metal or metalloid to those atoms.", "Electrons between the atoms, as in an electride, count as an atom's unless the density has a maximum there."], "values": {"mean_charges_e": {"Sc": 1.6, "As": -2.0, "Se": -1.52}, "mean_basin_volumes_Å3": {"Sc": 11.5, "As": 29.6, "Se": 29.4}}, "structure": {"cell": {"a": 6.689, "b": 11.612, "c": 6.71, "beta": 109.45}, "sites": [["Sc", "4i", 0.24, 0, 0.7603], ["Sc", "8j", 0.2401, 0.1601, 0.2406], ["As", "2a", 0, 0, 0], ["Se", "2d", 0, 0.5, 0.5], ["Se", "4g", 0, 0.3335, 0], ["Se", "4h", 0, 0.1696, 0.5]], "relaxed_in": "r²SCAN", "starting_structure": "a calculated one from the Alexandria database"}, "ground_state": {"method": "r²SCAN", "program": "our DFT code", "energy_above_hull_meV_per_atom": 13, "magnetic_order": "none"}, "run_times": {"this_property": ["Our DFT code, r²SCAN single point with Bader charges (12 atoms, 420 k-points): 21 s on 16 vCPUs (AMD EPYC)."]}}